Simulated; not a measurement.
{"what": "The least recoil energy that knocks GeO off a surface, as in sputtering and in the ion step of plasma atomic layer etching", "surface": "bare Ge(100), with buckled dimers (p(2×2)), then modified (added O: 8 in the cell, or 6.3 per nm²)", "kick": "It's given to the group GeO, led by its Ge, with ligands that it shared with its neighbours, along the outward normal. All its atoms get the same velocity, whereas a real collision usually hits one. Of a recoil of the Ge alone, only 82% would be the motion of the group as a whole, so its threshold could be quite different.", "series": "Other records change the material, its ending, the modifier, its coverage, the kicked atoms or the angle.", "method": "Born–Oppenheimer molecular dynamics in plane-wave PAW DFT, with r²SCAN in VASP, a cutoff of 400 eV and no dipole correction. It has a shifted 2×2 mesh, Gaussian smearing of 0.08 eV, whose free energy it follows, and the PAW files Ge, H and O.", "search": "The kicked atoms are given one common velocity, and the rest start still, at 0 K. Velocity Verlet moves them on VASP's forces, with no thermostat and a time step that keeps each move under about 0.1 Å. As bonds stretch, the electrons are solved again from spin-polarised starts, and a lower state is taken. A trial near the threshold then goes back to about where that state became the lower. The energy that it still gains is added to the outward motion of the kicked atoms and their ligands. A trial ends once the leading atom has turned back, or has come clear, with whatever it carries, by 2.5 Å more than the covalent radii's sum and at least 4 Å, or by 0.8 Å less once it's over the whole slab and pulled by under 0.2 eV/Å. One that does neither in 1.6 ps or 700 steps, or that nears the slab's next image, counts as not leaving. One that is clear counts as leaving if it has energy to spare. That is its kinetic energy along the normal, less the binding that remains and the numerical drift of the total energy, of which a hot molecule, or one with atoms that weren't kicked, is charged only its rise's share. The binding comes from the slab and the fragment calculated apart, each neutral and as it stands. Kicks are tried until one that takes it off and one that doesn't lie within 6%. That assumes that a stronger kick never does less, which can fail where the atom runs into others or can take them with it. Where that seemed likely, a weaker kick was tried too.", "limits": "This is one site and one direction, and counts only the first flight. What leaves is taken to be neutral, and the electrons stay in their lowest state that was found. Their total spin is free to change, which a real flight may be too quick for, and would then cost more. There are no vibrations, which would spread the threshold, and no spin–orbit coupling, which would lower it for a heavy open-shell atom. It isn't the ion energy at which sputtering begins, since an ion passes on only part of its energy, and that has to be turned outwards.", "check_against_measurements": "Three thresholds in r²SCAN were checked against electron-beam damage. A threshold's largest part is the energy to free an atom, which was checked by 24 elements' cohesive energies, without zero-point or spin–orbit terms. In r²SCAN those are a mean of 0.36 eV (6%) off, and the differences between elements 0.51 eV (25%), of which 94% have the right sign. The three thresholds meet the marks that were set beforehand, but those differences miss theirs, of 20%, so a comparison between elemental solids is rough. Ge's own cohesive energy is 3.89 eV, 0.8% over its sublimation enthalpy at 298 K (CODATA, 1989). Its bonds to other elements weren't checked.", "slab": "Ge₅₆H₁₆O₈, over 128 Å². The slab was cut from the bulk crystal, with 7 atomic layers and an H-capped back. The lowest 2 layers and their H are held. Of the surface before its modification: The p(2×2) buckling stands in for the real face's closely related c(4×2). The modified layer is the lowest, in r²SCAN+rVV10 in our DFT code, of those that learned potentials proposed after 10,077 trial structures. A plasma leaves a layer that is less ordered, and often thicker. Its lattice is r²SCAN+rVV10's, from our DFT code. Its free atoms were relaxed in r²SCAN in VASP, to a largest force of 0.03 eV/Å.", "threshold_in_r²SCAN": {"eV": 6.84, "between_eV": [6.67, 7.037], "found": "where the spare energy vanishes, by interpolation", "the_Ge_leaves_just_above_it_as": "GeO", "ratio_to_the_frozen_removal_energy": 1.19}, "the_kicked_atoms": {"about": "In r²SCAN, before the kick. Bonds are judged by distance, up to 1.25 times the covalent radii's sum, but none is counted between a compound's cations, and only one for an H on a non-metal. Bader's charges scatter by about 0.1 e between like atoms, and divide a bond between the host's own atoms unreliably.", "kicked_mass_Da": 88.6, "depth_of_the_Ge_under_the_highest_atom_Å": 0.0, "bonds_to_the_rest_Å": {"Ge–O": [1.8], "O–Ge": [1.78]}, "bonds_within_the_group_Å": {"Ge–O": [1.81]}, "Bader_charges_e": {"the_kicked_Ge": 1.22, "the_whole_group": 0.03, "mean_of_the_atoms_that_hold_it": {"Ge": 1.66, "O": -1.19}}, "the_slab's_gap_on_these_k_points_eV": 0.28}, "frozen_removal_energy": {"about": "The energy to take the kicked atoms far away with every atom frozen, theirs and the slab's, as single points on the r²SCAN structure. The slab and the free atoms are each neutral, and each the lowest that a few starting spins led to. The other methods start from r²SCAN's electronic states, and only rVV10 has long-range dispersion. Nothing relaxes, so it's more than a desorption energy.", "eV": {"r²SCAN": 5.75, "r²SCAN+rVV10": 5.9, "PBEsol": 5.32, "RPBE": 4.43, "HSE06": 5.92}, "the_methods": "agree that it costs energy", "spread_eV": 1.49, "spread_%_of_r²SCAN's": 26.0, "moments_in_r²SCAN_μB": {"free GeO": 0, "the slab that is left": 1.22}, "note": "A level of the slab's is partly filled, by the smearing or at only some k-points, so its moment isn't an isolated vacancy's."}, "trials_in_r²SCAN": [{"kick_eV": 6.67, "outcome": "GeO comes clear, but would fall back", "after_fs": 249, "steps_calculated": 85, "highest_rise_of_the_group's_centre_Å": 2.87, "binding_that_remains_eV": 0.17, "spare_eV": -0.16, "drift_of_the_total_energy_%_of_the_kick": 3.0}, {"kick_eV": 7.037, "outcome": "GeO leaves", "after_fs": 170, "steps_calculated": 59, "highest_rise_of_the_group's_centre_Å": 3.0, "kinetic_energy_along_the_normal_eV": 0.49, "binding_that_remains_eV": 0.21, "spare_eV": 0.19, "drift_of_the_total_energy_%_of_the_kick": 2.4}, {"kick_eV": 8.354, "outcome": "GeO leaves", "after_fs": 114, "steps_calculated": 42, "highest_rise_of_the_group's_centre_Å": 3.07, "kinetic_energy_along_the_normal_eV": 2.12, "binding_that_remains_eV": 0.17, "spare_eV": 1.81, "drift_of_the_total_energy_%_of_the_kick": 1.7}], "the_slowest_flight_that_left": {"about": "In r²SCAN, after the kick of 7.037 eV. The rise, the kinetic energy and the pull are along the normal, for the centre of mass of the kicked atoms with any ligands that hung on them, less any that have broken away. Their moment is that within the PAW spheres, which hold only part of it.", "columns": ["fs", "rise_Å", "kinetic_energy_eV", "the_cell's_potential_energy_eV", "pull_back_eV_per_Å", "moment_μB"], "rows": [[14.9, 0.55, 5.01, 1.84, 5.22, 0.0], [32.14, 1.03, 2.63, 3.61, 3.98, 0.0], [56.14, 1.52, 1.51, 4.53, 1.28, 0.0], [86.14, 2.0, 0.94, 4.98, 0.72, 0.0], [125.14, 2.51, 0.63, 5.34, 0.42, 0.0], [170.14, 3.0, 0.49, 5.57, 0.17, 0.0]], "hardest_pull_eV_per_Å": 5.22, "at_a_rise_of_Å": 0.63, "as_GeO_comes_clear": {"angle_from_the_normal_deg": 37, "kinetic_energy_of_its_sideways_motion_eV": 0.28, "kinetic_energy_of_its_rotation_and_vibration_eV": 0.12, "kinetic_energy_of_the_slab_eV": 0.75, "largest_move_of_an_atom_of_the_slab_Å": 0.99}}, "tests_of_the_method": {"The frozen removal energy in r²SCAN on a Γ-centred 3×3 mesh": {"eV": 5.8, "difference_eV": 0.05, "difference_%": 0.8}}, "structure": {"about": "In Å, with atoms counted from 0.", "cell": [[11.313, 0.0, 0.0], [0.0, 11.313, 0.0], [0.0, 0.0, 26.0]], "symbols": ["Ge", "Ge", "Ge", "Ge", "Ge", "Ge", "Ge", "Ge", "Ge", "Ge", "Ge", "Ge", "Ge", "Ge", "Ge", "Ge", "H", "H", "H", "H", "H", "H", "H", "H", "H", "H", "H", "H", "H", "H", "H", "H", "Ge", "Ge", "Ge", "Ge", "Ge", "Ge", "Ge", "Ge", "Ge", "Ge", "Ge", "Ge", "Ge", "Ge", "Ge", "Ge", "Ge", "Ge", "Ge", "Ge", "Ge", "Ge", "Ge", "Ge", "Ge", "Ge", "Ge", "Ge", "Ge", "Ge", "Ge", "Ge", "Ge", "Ge", "O", "O", "Ge", "Ge", "Ge", "Ge", "Ge", "Ge", "O", "O", "O", "O", "O", "O"], "positions": [[8.485, 5.657, 2.938], [0.0, 8.485, 2.938], [8.485, 0.0, 2.938], [0.0, 2.828, 2.938], [2.828, 5.657, 2.938], [5.657, 8.485, 2.938], [2.828, 0.0, 2.938], [5.657, 2.828, 2.938], [9.899, 4.243, 4.352], [1.414, 7.071, 4.352], [9.899, 9.899, 4.352], [1.414, 1.414, 4.352], [4.243, 4.243, 4.352], [7.071, 7.071, 4.352], [4.243, 9.899, 4.352], [7.071, 1.414, 4.352], [7.63, 4.815, 2.007], [9.34, 6.498, 2.007], [0.842, 9.34, 2.007], [10.472, 7.63, 2.007], [7.648, 10.459, 2.0], [9.322, 0.855, 2.0], [10.459, 1.992, 2.0], [0.855, 3.665, 2.0], [1.992, 4.802, 2.0], [3.665, 6.511, 2.0], [4.802, 7.648, 2.0], [6.511, 9.322, 2.0], [1.974, 10.472, 2.007], [3.683, 0.842, 2.007], [4.815, 1.974, 2.007], [6.498, 3.683, 2.007], [-0.018, 5.666, 5.749], [2.853, 8.485, 5.776], [11.299, 0.028, 5.789], [2.815, 2.851, 5.746], [1.395, 4.274, 7.156], [4.243, 7.089, 7.259], [1.45, 9.934, 7.151], [4.249, 1.421, 7.099], [2.77, 5.675, 8.636], [5.706, 8.495, 8.702], [2.893, 0.055, 8.579], [5.661, 2.744, 8.606], [4.441, 10.152, 10.02], [6.65, 0.92, 10.083], [-5.626, -0.031, 5.768], [-2.818, 2.81, 5.786], [5.637, -5.65, 5.789], [-2.825, -2.841, 5.742], [-4.196, -1.462, 7.199], [-1.421, 1.425, 7.277], [-4.265, 4.214, 7.175], [-1.441, -4.257, 7.165], [-2.838, -0.054, 8.69], [-0.017, 2.93, 8.648], [-2.929, -5.652, 8.602], [0.043, -2.83, 8.484], [-1.376, 4.422, 10.064], [1.243, -4.286, 10.011], [4.058, 4.05, 9.964], [7.05, 7.017, 10.187], [5.687, 5.283, 11.463], [9.207, 9.991, 14.051], [-0.388, 6.055, 11.794], [7.979, 2.919, 10.886], [2.874, 2.868, 10.686], [8.688, 8.655, 12.96], [-1.366, -1.563, 9.983], [1.674, 1.719, 9.96], [0.151, -0.583, 11.676], [4.097, 6.863, 13.863], [-2.205, -3.445, 11.376], [2.707, -2.596, 11.229], [-0.819, -0.414, 13.162], [0.844, 1.047, 11.402], [3.664, 7.667, 12.311], [1.525, -1.635, 12.19], [6.976, 4.037, 11.806], [5.239, 5.665, 13.151]], "held_atoms": [0, 1, 2, 3, 4, 5, 6, 7, 8, 9, 10, 11, 12, 13, 14, 15, 16, 17, 18, 19, 20, 21, 22, 23, 24, 25, 26, 27, 28, 29, 30, 31], "kicked_atoms": [63, 74], "direction_of_the_kick": [0, 0, 1], "moves_of_over_0.2_Å_by_the_end_of_the_trial_at_7.037_eV": {"Ge 57": [-0.17, 0.12, 0.2], "Ge 61": [0.08, 0.19, 0.16], "Ge 63": [1.0, -0.57, 2.82], "O 67": [-0.01, -0.08, 0.7], "Ge 68": [-0.42, -0.16, 0.25], "Ge 70": [0.05, 0.12, 0.98], "Ge 72": [0.11, 0.04, 0.91], "O 74": [0.82, -0.17, 3.82], "O 75": [-0.13, -0.3, -0.03], "O 77": [-0.09, -0.16, 0.27]}}, "run_times": ["r²SCAN relaxation in VASP (80 atoms): 1,156 s on 32 vCPUs (AMD EPYC).", "single point in VASP (r²SCAN), 7 runs (78 to 80 atoms): 95 to 1,120 s each on 32 vCPUs (AMD EPYC, Intel Xeon).", "single points of a free atom or molecule in VASP, in several spin states (r²SCAN), 4 runs (2 atoms): 71 to 144 s each on 16 vCPUs (AMD EPYC, Intel Xeon).", "a leg of a r²SCAN trajectory in VASP, 5 runs (80 atoms): 1,235 to 5,114 s each on 32 vCPUs (AMD EPYC, Intel Xeon).", "single points in VASP (r²SCAN, r²SCAN+rVV10, PBEsol, RPBE), 2 runs (78 to 80 atoms): 395 to 960 s each on 32 vCPUs (AMD EPYC).", "single points of a free atom or molecule in VASP, in several spin states (r²SCAN, r²SCAN+rVV10, PBEsol, RPBE) (2 atoms): 213 s on 16 vCPUs (Intel Xeon).", "r²SCAN single point in VASP, with Bader's charges by critic2 (80 atoms): 151 s on 32 vCPUs (AMD EPYC).", "single points in VASP (r²SCAN, HSE06), 2 runs (78 to 80 atoms): 1,591 to 4,303 s each on 32 vCPUs (AMD EPYC).", "single points of a free atom or molecule in VASP, in several spin states (r²SCAN, HSE06) (2 atoms): 260 s on 16 vCPUs (Intel Xeon)."]}